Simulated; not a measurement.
{"formula": "Y2MoMnO7", "space_group": "Fd-3m", "property": "random alloy", "of": {"alloy": "Y2(Mo1-xMnx)2O7", "x": 0.5}, "method": {"name": "r²SCAN+U (U = 1.7 eV on Mn and 2.7 eV on Mo) on a special quasirandom cell of 88 atoms, at 0 K and without the entropy of mixing; the gap is HSE06's without spin–orbit coupling, from that cell's highest filled level to its lowest empty one", "program": "The DFT code, and icet 4.0 for the arrangement", "known_error": "In our tests on 44 magnetic insulators of 3d metals, HSE06 missed the measured gap, mostly an edge of absorption, by 0.7 eV on average, and was usually too wide."}, "notes": ["The gap is that of one small arrangement, whose outermost levels may lie on a few atoms, so it can differ in a larger cell.", "r²SCAN+U can choose the wrong magnetic order for an end member, or give one to a crystal that really has none.", "The distances are means over each shared site's 6 nearest atoms.", "The formation energy is relative to hcp Y (ferromagnetic in r²SCAN, unlike the real metal; the moments lower that metal by about 40 meV per Y atom), Mn's fitted energy, Mo's fitted energy and O₂'s fitted energy."], "values": {"band_gap_eV": 1.37, "mixing_energy_meV_per_atom": -11.3, "interaction_parameter_eV_per_shared_site": -0.249, "formation_energy_eV_per_atom": -2.945, "net_spin_moment_μB_per_atom": 0.45, "mean_sizes_of_spin_moments_in_atomic_spheres_μB": {"Mn": 3.37, "Mo": 0.57}, "density_g_per_cm3": 5.53, "volume_Å3_per_atom": 12.03, "volume_above_vegards_law_percent": 2.6, "mean_nearest_neighbour_distances_Å": {"Mo–O": 1.98, "Mn–O": 2.02}}, "structure": {"origin_choice": 2, "cell": {"a": 10.194}, "sites": [["Y", "16c", 0, 0, 0], [{"Mo": 0.5, "Mn": 0.5}, "16d", 0.5, 0.5, 0.5], ["O", "8a", 0.125, 0.125, 0.125], ["O", "48f", 0.4158, 0.125, 0.125]], "relaxed_in": "r²SCAN+U", "starting_structure": "one between the relaxed Y2Mo2O7 and Y2Mn2O7, both begun in the structure of Y2Mo2O7, which is a measured one from the Crystallography Open Database"}, "ground_state": {"method": "r²SCAN+U", "program": "dft", "energy_above_hull_meV_per_atom": 27}, "notes_on_the_results": {"notes": ["Among measured and predicted phases the hull is of YMoO4 (C2/c) and YMnO3 (P6_3cm), and lies 38 meV per atom below the end members in this structure, from which the mixing energy is taken.", "The cell's spins were started in the ferromagnetic order that was found for Y2Mn2O7, but any on Mo as they lie in Y2Mo2O7, with its ions' orbitals filled as in the end members. No other start was tried, so a lower state may exist, and a real alloy's spins may be disordered. The mixing energy is taken from each end member's own lowest state, which for Y2Mo2O7 is ferromagnetic.", "The structure is the supercell's average, in Y2Mo2O7's symmetry, and the atoms lie up to 0.30 Å from its sites. A learned potential took the relaxation's first steps, and DFT finished it."]}, "run_times": {"this_property": ["r²SCAN+U single point (22 atoms, 4×4×4 k-mesh, spin-polarised): 73 s on 4 vCPUs (AMD EPYC 7571).", "r²SCAN+U search for the lowest filling of the orbitals, 3 runs (22 atoms, 2×2×2 k-mesh, spin-polarised, light settings): 8 s to 5.0 min each on 4 vCPUs, summing to 6.7 min.", "r²SCAN+U single point, 16 runs: from 9 s (22 atoms, 4×4×4 k-mesh, light settings) to 3.3 min (44 atoms, 32 k-points, spin-polarised, light settings) on 4 vCPUs, summing to 13 min.", "r²SCAN+U single point (44 atoms, 32 k-points, spin-polarised, light settings): 63 s on 16 vCPUs (Intel Xeon).", "r²SCAN+U relaxation, 2 runs (spin-polarised): 20 s (22 atoms, 4×4×4 k-mesh, 5 steps) and 5.1 min (44 atoms, 24 k-points, 9 steps) on 4 vCPUs (AMD EPYC).", "r²SCAN+U relaxation, 6 runs (spin-polarised): from 4 s (22 atoms, 5×5×5 k-mesh, 2 steps) to 11 s (44 atoms, 108 k-points, 2 steps) on one H100 GPU, summing to 40 s.", "r²SCAN+U relaxation (22 atoms, 4×4×4 k-mesh, spin-polarised, 8 steps): 20 s on 16 vCPUs (Intel Xeon 6975P-C).", "r²SCAN+U single point with band energies (22 atoms, 6×6×6 k-mesh, bands at 82 k-points, spin-polarised): 25 s on 16 vCPUs (AMD EPYC).", "r²SCAN+U single point with band energies (22 atoms, 6×6×6 k-mesh, bands at 29 k-points, spin-polarised): 4 s on one H100 GPU.", "The learned potential PET-OMat, first guess at the structure, which DFT may not use (22 atoms): 9 s on 4 vCPUs (AMD EPYC).", "r²SCAN+U single point, 6 runs (22 atoms): from 10 s (4×4×4 k-mesh, light settings) to 42 s (4×4×4 k-mesh, spin-polarised) on 4 vCPUs (Intel Xeon), summing to 2.6 min.", "r²SCAN+U single point, 5 runs (spin-polarised): from 8 s (44 atoms, 32 k-points, light settings) to 6.5 min (88 atoms, 45 k-points) on 16 vCPUs, summing to 7.5 min.", "r²SCAN+U relaxation, 5 runs (spin-polarised): from 5 s (22 atoms, 3×3×3 k-mesh, 5 steps) to 10 min (88 atoms, 3×3×3 k-mesh, 5 steps) on 16 vCPUs, summing to 13 min.", "r²SCAN+U single point with band energies, 6 runs (spin-polarised): from 12 s (22 atoms, 6×6×6 k-mesh, bands at 5 k-points) to 15 min (88 atoms, 45 k-points, bands at 30 k-points) on 16 vCPUs, summing to 39 min.", "The learned potential PET-OMat, relaxations of the shaken end members, with the choice of their supercell (88 atoms): 72 s on 4 vCPUs (AMD EPYC).", "icet and the learned potential PET-OMat, search for a special quasirandom structure, and its relaxation to start DFT from (88 atoms): 88 s on 4 vCPUs (AMD EPYC).", "r²SCAN+U relaxation, unconverged (88 atoms, 3×3×3 k-mesh, spin-polarised, 6 steps): 6.6 min on 16 vCPUs (AMD EPYC).", "HSE06 single point with band energies (88 atoms, 8 k-points, bands at 1 k-point, spin-polarised): 7.8 min on 32 vCPUs (Intel Xeon).", "Together these used 24 vCPU-hours and 44 s of an H100.", "Its runs, timed or not, include those on its pure end members."]}}